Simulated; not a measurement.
{"series": "Knocking atoms off a rearranged form of amorphous SiO₂ with OH, then modified (added HF: 1 in the cell, or 0.7 per nm²), along the normal", "what_changes": "the kicked atoms", "about": "These values are gathered from the members' own records, and the series may have further members that aren't given here. A pair of members is compared in the methods that have both. The methods disagree on it if two put it in opposite orders, each by more than any stated margin, and it's otherwise too close to tell if one is within that margin. Signs are counted likewise. A percentage is null where the mean size is within the margin. Agreement between methods doesn't show that they're right.", "quantities": [{"quantity": "the least kick that takes it off, in eV", "methods_and_checks": ["Molecular dynamics in r²SCAN in VASP, on few k-points, with each threshold found to within 3%. Where surfaces are compared, each has one site, chosen for its few bonds to the host, and beside a foreign atom if any is. It needn't be the easiest site. A group's atoms all get the same velocity, and the threshold for a recoil of just one of them could be quite different. A sample was searched again in other functionals. Three thresholds in r²SCAN were checked against electron-beam damage. A threshold's largest part is the energy to free an atom, which was checked by 24 elements' cohesive energies, without zero-point or spin–orbit terms. In r²SCAN those are a mean of 0.36 eV (6%) off, and the differences between elements 0.51 eV (25%), of which 94% have the right sign. The three thresholds meet the marks that were set beforehand, and those differences miss theirs, of 20%. Neither check has a surface of this sort, so it's unchecked."], "members": [{"member": "F from atom 97, with 1 bond to Si", "r²SCAN": 8.71}, {"member": "Si(OH)₂ from atom 86, with 2 bonds to O", "note": "SiO(OH)₂ leaves.", "r²SCAN": 16.2}, {"member": "SiF(OH) from atom 63, with 2 bonds to O", "note": "SiFO(OH) leaves. Its own record lists doubts.", "r²SCAN": 15.1}]}, {"quantity": "the frozen removal energy, in eV", "methods_and_checks": ["In VASP, on few k-points. The energy to take the kicked atoms far away with every atom frozen, theirs and the slab's, as single points on the r²SCAN structure. The slab and the free atoms are each neutral, and each the lowest that a few starting spins led to. The other methods start from r²SCAN's electronic states, and only rVV10 has long-range dispersion. Nothing relaxes, so it's more than a desorption energy. It can't be measured."], "members": [{"member": "F from atom 97, with 1 bond to Si", "r²SCAN": 7.09, "r²SCAN+rVV10": 7.13, "PBEsol": 7.41, "RPBE": 6.78, "HSE06": 6.97}, {"member": "Si(OH)₂ from atom 86, with 2 bonds to O", "r²SCAN": 11.05, "r²SCAN+rVV10": 11.31, "PBEsol": 11.0, "RPBE": 9.69, "HSE06": 10.83}, {"member": "SiF(OH) from atom 63, with 2 bonds to O", "note": "Its own record lists doubts.", "r²SCAN": 10.99, "r²SCAN+rVV10": 11.21, "PBEsol": 10.84, "RPBE": 9.63, "HSE06": 10.76}], "agreement": {"margin": 0.1, "all methods": {"on_each_member's_sign": {"agree": 3, "disagree": 0}, "on_each_pair's_order": {"agree": 2, "disagree": 0, "too_close_to_tell": 1}}, "r²SCAN+rVV10 against r²SCAN": {"on_each_member's_sign": {"agree": 3, "disagree": 0}, "on_each_pair's_order": {"agree": 2, "disagree": 0, "too_close_to_tell": 1}, "mean_difference": 0.173, "mean_absolute_difference_as_percent_of_the_mean_size": 1.8, "mean_absolute_difference_in_changes_between_members_as_percent_of_their_mean_size": 5.6}, "PBEsol against r²SCAN": {"on_each_member's_sign": {"agree": 3, "disagree": 0}, "on_each_pair's_order": {"agree": 2, "disagree": 0, "too_close_to_tell": 1}, "mean_difference": 0.04, "mean_absolute_difference_as_percent_of_the_mean_size": 1.8, "mean_absolute_difference_in_changes_between_members_as_percent_of_their_mean_size": 11.9}, "RPBE against r²SCAN": {"on_each_member's_sign": {"agree": 3, "disagree": 0}, "on_each_pair's_order": {"agree": 2, "disagree": 0, "too_close_to_tell": 1}, "mean_difference": -1.01, "mean_absolute_difference_as_percent_of_the_mean_size": 10.4, "mean_absolute_difference_in_changes_between_members_as_percent_of_their_mean_size": 26.5}, "HSE06 against r²SCAN": {"on_each_member's_sign": {"agree": 3, "disagree": 0}, "on_each_pair's_order": {"agree": 2, "disagree": 0, "too_close_to_tell": 1}, "mean_difference": -0.19, "mean_absolute_difference_as_percent_of_the_mean_size": 2.0, "mean_absolute_difference_in_changes_between_members_as_percent_of_their_mean_size": 2.8}}}]}